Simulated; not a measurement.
{"formula": "Ca3VCl8", "space_group": "R-3m", "property": "band gap", "method": {"name": "HSE06, without phonons or spin–orbit coupling", "program": "dft", "known_error": "In our tests on 44 magnetic insulators of 3d metals, HSE06 missed the measured gap, mostly an edge of absorption, by 0.7 eV on average, and was usually too wide."}, "notes": ["Whether the gap is direct is judged in the zone of the magnetic cell, which is twice as large as the crystal's primitive cell and folds its bands.", "Excitations within a partly filled d shell can absorb light far below this gap.", "The remaining notes are on the crystal's structure and ground state.", "r²SCAN+U+rVV10 can choose the wrong magnetic order, or give one to a crystal that really has none."], "caution": "The crystal's structure or ground state is in some doubt; see the notes after the results.", "values": {"band_gap_eV": 4.35, "gap_type": "direct", "least_direct_gap_eV": 4.35, "sizes_of_the_largest_moments_within_atomic_spheres_μB": {"V": 2.54}}, "structure": {"cell": {"a": 7.927, "c": 17.194}, "sites": [["Ca", "9d", 0.5, 0, 0.5], ["V", "3b", 0, 0, 0.5], ["Cl", "6c", 0, 0, 0.2489], ["Cl", "18h", 0.1552, 0.8448, 0.5805]], "relaxed_in": "r²SCAN+U+rVV10 (U = 1 eV on V)", "starting_structure": "a calculated one from the Alexandria database"}, "ground_state": {"method": "r²SCAN+U+rVV10", "program": "dft", "energy_above_hull_meV_per_atom": 41, "band_gap_eV": 3.26, "magnetic_order": "antiferromagnetic", "kind_of_order_is_decided_in_this_method": false}, "notes_on_the_results": {"notes": ["The remaining notes are on the crystal's structure and ground state.", "The magnetic order is undecided, since the lowest states are too close to rank with confidence. The spins lie 7.3 Å or more apart and hardly couple, so they would be paramagnetic at all but the lowest temperatures.", "The gap depends on the order: in r²SCAN+U+rVV10 and on the same k-points, another state, with a net moment of 3.0 μB per formula unit, has a gap that is 0.10 eV narrower."]}, "run_times": {"this_property": ["HSE06 single point with band energies (24 atoms, 12 k-points, bands at 6 k-points, spin-polarised): 1.9 min on 16 vCPUs (Intel Xeon)."]}}